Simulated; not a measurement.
{"formula": "Cr2IrTe6", "space_group": "C2/m", "property": "Bader charges", "method": {"name": "r²SCAN+rVV10, with Bader's analysis of the density", "program": "our DFT code", "known_error": "In our tests on over 100 crystals, our DFT code's and VASP's mean charges of an element differed by 0.01 e in the median, and by about 0.3 e at most, in perchlorates, where our DFT code's match a calculation with all the electrons."}, "notes": ["Sites are numbered by element in the order of the structure's list, and are given only where an element's atoms differ by 0.05 e or more.", "A Bader charge is not an oxidation state: in a salt it's usually smaller, and in an alloy it also counts how the atoms share the space.", "Our own script averages the atoms' charges, and gives any maximum of the density on a bond between two like atoms of a non-metal or metalloid to those atoms.", "Electrons between the atoms, as in an electride, count as an atom's unless the density has a maximum there.", "The values leave out spin–orbit coupling.", "The remaining notes are on the crystal's structure and ground state.", "r²SCAN+rVV10 can give a metal moments that are too large, or that the real one lacks, and can choose the wrong order."], "values": {"mean_charges_e": {"Cr": 0.91, "Ir": -0.37, "Te": -0.24}, "charges_of_unlike_sites_e": {"Te1": -0.24, "Te2": -0.49, "Te3": 0.0}, "mean_basin_volumes_Å3": {"Cr": 12.1, "Ir": 20.1, "Te": 31.0}}, "structure": {"cell": {"a": 13.497, "b": 3.91, "c": 8.896, "beta": 101.44}, "sites": [["Cr", "4i", 0.3294, 0, 0.6616], ["Ir", "2a", 0, 0, 0], ["Te", "4i", 0.0291, 0, 0.3054], ["Te", "4i", 0.3099, 0, 0.3532], ["Te", "4i", 0.3641, 0, 0.9728]], "relaxed_in": "r²SCAN+rVV10", "starting_structure": "a calculated one from the Alexandria database"}, "ground_state": {"method": "r²SCAN+rVV10", "program": "our DFT code", "energy_above_hull_meV_per_atom": 56, "magnetic_order": "antiferromagnetic"}, "run_times": {"this_property": ["Our DFT code, r²SCAN+rVV10 single point with Bader charges (18 atoms, 240 k-points, spin-polarised): 84 s on 16 vCPUs (Intel Xeon)."]}}